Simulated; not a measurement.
{"formula": "Ca5Si2N6", "space_group": "C2/c", "property": "Bader charges", "method": {"name": "r²SCAN, with Bader's analysis of the density", "program": "our DFT code", "known_error": "In our tests on over 100 crystals, our DFT code's and VASP's mean charges of an element differed by 0.01 e in the median, and by about 0.3 e at most, in perchlorates, where our DFT code's match a calculation with all the electrons."}, "notes": ["Sites are numbered by element in the order of the structure's list, and are given only where an element's atoms differ by 0.05 e or more.", "A Bader charge is not an oxidation state: in a salt it's usually smaller, and in an alloy it also counts how the atoms share the space.", "Our own script averages the atoms' charges, and gives any maximum of the density on a bond between two like atoms of a non-metal or metalloid to those atoms.", "The remaining notes are on the crystal's structure and ground state.", "The gap in r²SCAN is typically 20 to 30% too narrow, by our tests."], "structure": {"cell": {"a": 9.788, "b": 6.029, "c": 12.696, "beta": 100.24}, "sites": [["Ca", "4e", 0, 0.119, 0.25], ["Ca", "8f", 0.0646, 0.2399, 0.9989], ["Ca", "8f", 0.1534, 0.4142, 0.7163], ["Si", "8f", 0.2233, 0.3699, 0.4241], ["N", "8f", 0.0584, 0.4566, 0.3727], ["N", "8f", 0.151, 0.0419, 0.6478], ["N", "8f", 0.2242, 0.0688, 0.4376]], "relaxed_in": "r²SCAN", "starting_structure": "a calculated one from the Materials Project"}, "values": {"mean_charges_e": {"Ca": 1.47, "Si": 3.09, "N": -2.26}, "charges_of_unlike_sites_e": {"Ca1": 1.48, "Ca2": 1.5, "Ca3": 1.44, "N1": -2.21, "N2": -2.22, "N3": -2.34}, "mean_basin_volumes_Å3": {"Ca": 12.9, "Si": 3.5, "N": 18.8}}, "ground_state": {"method": "r²SCAN", "program": "our DFT code", "energy_above_hull_meV_per_atom": 0, "magnetic_order": "none"}, "run_times": {"this_property": ["Our DFT code, r²SCAN single point with Bader charges (26 atoms, 120 k-points): 14 s on 16 vCPUs (AMD EPYC)."]}}